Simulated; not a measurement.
{"material": "amorphous SiO₂/largely crystalline HfO₂ with an oxide layer of 75% Nd and 25% Sr", "family": "dipole layers between amorphous silica and largely crystalline hafnia", "design": {"dopant": "Nd", "codopant": "Sr", "share": 25}, "added_cations_1e14_per_cm2": {"Nd": 5.44, "Sr": 1.81}, "method": "Learned potentials made this structure. NEP89 quenched the two films, and PET-MAD relaxed them, and then, with every mass set to 25 u, melted the middle of the stack at 5000 K, held it at 3200 K for 4.5 ps, cooled it to 1400 K in 9 ps and then to 100 K, and relaxed it. r²SCAN in our DFT code at 500 eV (PAW, Γ point, dipole correction) then relaxed it for up to 12 steps, towards 0.12 eV/Å. Atoms tagged 0 stayed where the potentials put them, and those tagged 2 moved as one body. The undoped stacks' and crystalline oxides' values were calculated beforehand in our DFT code, with the same PAW files. A threshold shift is the vacuum step of a blank, which is the same stack with a layer of HfO₂, less this stack's. The learned potential is poor for open 4f shells, so it melted La in place of Nd, and only the DFT relaxation tells the two apart. There Nd is trivalent, with its 4f electrons held in the core, so their levels are left out of the gap.", "check_against_measurements": "This method missed its check: for six elements, differences between mean shifts were 0.32 V off, where 0.25 was allowed and predicting no change gives 0.44. That supports a large change's direction, and not its size. The other quantities are unchecked. No measured shift was compared for Nd. Measured with Sr alone, in other stacks: the most negative of five caps of unknown dose (Kirsch et al., Applied Physics Letters, 2008), whose shifts were 0.25 to 0.6 V in size (Sivasubramani et al., VLSI Symposium 2007).", "limits": "There is no silicon channel, gate metal or fixed charge, and the layer was put at the interface by hand. The potentials have no explicit long-range electrostatics. PET-MAD's energies favour large dipoles more than r²SCAN's do, so it probably exaggerates differences between layers. The slab's free faces can set its gap. The melt's height is fixed by an assumed volume for each oxide, which the added thickness mostly repeats.", "note": "This is one small glass. Its step scatters from glass to glass by 0.6 to 1.2 V, depending on the layer, so only the mean of many is a prediction. A state's shares are as our DFT code divides it among the atoms, and another division would give other shares.", "caution": "Some of these results are doubtful; see the notes after them.", "zero_of_the_shifts": "The blank only adds HfO₂ to HfO₂, which should shift nothing, yet its vacuum step lies 0.26 ± 0.05 V from that of the stack with no layer, for an unknown cause. So the zero of these shifts is unsure by about that much, and those from the blank were mostly more negative than the measured ones.", "threshold_shift_of_all_cells_V": {"mean": -0.916, "standard_error": 0.079, "cells": 127, "mean_from_the_stack_with_no_layer": -0.652}, "r2SCAN": {"vacuum_step_hafnia_less_silica_eV": -1.29, "slab_gap_eV": 4.026, "highest_filled_state_shares": {"O": 0.96, "Si": 0.02, "Hf": 0.0, "Nd": 0.02, "Sr": 0.0}, "lowest_empty_state_shares": {"O": 0.55, "Si": 0.02, "Hf": 0.21, "Nd": 0.18, "Sr": 0.05}, "threshold_shift_V": -0.567, "largest_force_left_eV_per_angstrom": 0.074, "dopants": {"Nd": {"effective_coordination_number": 5.26, "oxygen_bond_angstrom": 2.376, "share_of_its_oxygens_on_Si": 0.39, "share_of_its_oxygens_on_Hf": 0.64}, "Sr": {"effective_coordination_number": 5.43, "oxygen_bond_angstrom": 2.53, "share_of_its_oxygens_on_Si": 0.82, "share_of_its_oxygens_on_Hf": 0.45}}, "Si_O_Si_bridges": 41, "oxygens_on_one_Si": 14, "O_O_bonds": 0}, "structure_from_the_learned_potentials": {"cell_angstrom": [10.5, 10.5, 30.0], "elements": "O O Si O Si O O O O O Si Si O O O O O O O Si O O Si O O O O O Si O O O O Si O Si O Si O O Si O O O Si O O O Si O Si Si Si Si Si O O O O O O O O O Si Si Si Si O Si O Si Hf O O O Hf Hf O O O O O O Hf Hf O O O O O O O O O O O O O O O Hf Hf O O Hf Hf O O Hf Hf O O O Hf O O Hf Hf Hf O Hf O O O O O Hf O O Hf Hf O Hf O O O O Hf Hf O O Hf Hf Nd O Sr O Nd Nd O O O O O Nd Sr O O Nd O O Nd", "tags": "0001001101111000001110110011010100000101011001001011111111001111100000001122122121212221211112212222221121111222212211221121211222112111121211121111111111111111111", "positions_angstrom": [[3.497, 2.172, 6.533], [4.709, 10.22, 8.86], [0.591, 2.062, 8.895], [7.404, 2.534, 9.734], [2.102, 1.363, 6.543], [1.678, 7.81, 5.435], [0.774, 2.083, 10.473], [2.717, 3.553, 11.417], [9.574, 1.588, 8.551], [8.703, 0.253, 10.653], [6.043, 3.371, 9.446], [10.405, 5.767, 12.206], [5.431, 3.757, 10.903], [1.025, 2.388, 5.878], [9.637, 4.157, 6.626], [4.038, 8.484, 6.087], [7.383, 0.137, 8.502], [5.687, 0.768, 6.693], [4.732, 8.208, 10.806], [4.05, 4.44, 11.493], [10.004, 6.345, 10.738], [10.448, 8.305, 9.168], [4.823, 9.832, 10.492], [8.943, 6.019, 13.042], [1.365, 6.654, 7.816], [8.922, 6.267, 8.247], [8.051, 8.11, 10.033], [2.274, 7.766, 10.107], [2.509, 8.99, 6.193], [6.671, 6.986, 13.669], [2.26, 10.498, 5.668], [3.676, 0.061, 11.293], [4.19, 7.248, 8.464], [8.236, 1.189, 9.37], [9.948, 6.637, 5.9], [6.011, 10.142, 7.834], [7.526, 5.428, 6.206], [3.791, 7.208, 10.01], [5.747, 3.474, 6.608], [1.124, 0.288, 14.884], [4.978, 2.168, 7.148], [1.031, 6.266, 13.231], [0.125, 4.148, 11.998], [4.911, 2.234, 8.791], [9.001, 5.64, 6.755], [4.862, 0.21, 16.137], [5.216, 6.1, 6.568], [1.629, 1.094, 8.092], [1.234, 2.991, 11.708], [0.963, 3.523, 8.255], [5.869, 0.889, 15.003], [9.314, 7.208, 9.526], [0.994, 1.846, 14.542], [9.358, 2.913, 16.293], [8.18, 7.5, 13.51], [3.814, 5.727, 10.575], [4.444, 4.802, 13.001], [9.932, 2.316, 14.83], [6.573, 4.87, 8.661], [2.074, 9.091, 7.746], [8.647, 1.647, 16.995], [6.358, 10.006, 11.048], [1.298, 1.946, 12.935], [2.132, 2.764, 15.225], [7.86, 9.394, 11.05], [6.244, 4.941, 7.054], [4.938, 7.596, 7.096], [1.471, 7.997, 8.741], [6.199, 8.6, 7.368], [1.042, 6.544, 6.217], [1.518, 5.007, 5.933], [0.704, 3.779, 6.653], [7.967, 6.462, 19.38], [4.494, 2.597, 20.344], [6.277, 6.506, 22.749], [9.777, 3.983, 22.56], [6.206, 3.717, 20.367], [8.027, 5.391, 23.042], [8.023, 9.27, 24.495], [7.934, 2.642, 20.615], [6.277, 3.982, 22.558], [6.141, 7.594, 19.16], [2.777, 6.506, 22.751], [7.92, 5.156, 20.932], [4.526, 5.392, 23.041], [1.025, 0.143, 23.027], [8.03, 6.831, 24.562], [3.996, 8.282, 14.374], [9.776, 1.263, 22.741], [2.898, 4.938, 18.743], [8.064, 10.457, 20.846], [2.451, 10.331, 18.846], [6.384, 5.062, 18.625], [4.524, 9.271, 24.499], [4.527, 6.83, 24.565], [6.592, 10.349, 18.745], [6.274, 9.234, 22.546], [4.525, 4.017, 24.511], [9.777, 6.509, 22.74], [4.524, 1.575, 24.556], [9.777, 9.237, 22.544], [6.277, 7.981, 24.132], [2.788, 3.737, 20.43], [4.551, 10.027, 20.769], [2.777, 9.232, 22.545], [4.566, 6.292, 18.777], [9.775, 3.823, 20.474], [1.114, 2.599, 20.822], [0.913, 7.988, 20.497], [1.025, 5.391, 23.04], [9.777, 7.979, 24.127], [1.027, 4.017, 24.512], [1.026, 1.575, 24.558], [1.842, 5.648, 16.344], [2.777, 7.98, 24.132], [2.776, 1.258, 22.74], [9.524, 5.156, 18.968], [8.116, 1.274, 19.06], [9.776, 2.725, 24.14], [6.276, 2.724, 24.138], [8.04, 7.893, 20.811], [9.707, 9.027, 20.354], [8.025, 4.017, 24.514], [9.852, 2.416, 19.068], [2.775, 3.982, 22.556], [3.271, 7.572, 19.5], [4.305, 3.325, 17.002], [4.525, 0.142, 23.026], [1.022, 6.83, 24.562], [6.276, 1.258, 22.744], [6.226, 3.762, 16.823], [0.922, 1.182, 19.37], [8.026, 1.575, 24.56], [2.641, 9.158, 20.45], [0.946, 10.427, 20.956], [4.601, 5.164, 20.801], [1.044, 5.11, 20.832], [1.025, 9.27, 24.498], [2.282, 3.748, 16.977], [8.026, 0.145, 23.026], [8.822, 7.854, 14.951], [6.414, 2.406, 15.318], [6.418, 9.208, 20.39], [2.776, 2.724, 24.136], [6.698, 4.483, 13.631], [5.034, 1.02, 13.636], [10.126, 5.798, 15.427], [4.418, 6.875, 16.921], [4.465, 1.08, 18.338], [5.837, 8.326, 15.711], [9.398, 7.725, 18.664], [9.814, 10.409, 18.838], [0.195, 3.609, 16.884], [8.297, 4.134, 15.985], [8.378, 8.758, 12.474], [3.211, 10.307, 13.476], [9.343, 10.164, 15.682], [5.761, 5.144, 15.427], [2.308, 2.454, 18.563], [3.356, 6.178, 14.661], [7.058, 10.271, 14.95], [6.505, 2.52, 18.51], [1.006, 6.465, 18.846]]}, "structure_after_r2SCAN": {"cell_angstrom": [10.5, 10.5, 30.0], "elements": "O O Si O Si O O O O O Si Si O O O O O O O Si O O Si O O O O O Si O O O O Si O Si O Si O O Si O O O Si O O O Si O Si Si Si Si Si O O O O O O O O O Si Si Si Si O Si O Si Hf O O O Hf Hf O O O O O O Hf Hf O O O O O O O O O O O O O O O Hf Hf O O Hf Hf O O Hf Hf O O O Hf O O Hf Hf Hf O Hf O O O O O Hf O O Hf Hf O Hf O O O O Hf Hf O O Hf Hf Nd O Sr O Nd Nd O O O O O Nd Sr O O Nd O O Nd", "tags": "0001001101111000001110110011010100000101011001001011111111001111100000001122122121212221211112212222221121111222212211221121211222112111121211121111111111111111111", "positions_angstrom": [[3.497, 2.172, 6.533], [4.709, 10.22, 8.86], [0.591, 2.062, 8.895], [7.398, 2.538, 9.715], [2.102, 1.363, 6.543], [1.678, 7.81, 5.435], [0.764, 2.163, 10.474], [2.728, 3.57, 11.502], [9.574, 1.588, 8.551], [8.696, 0.282, 10.655], [6.033, 3.373, 9.458], [10.371, 5.863, 12.22], [5.425, 3.766, 10.918], [1.025, 2.388, 5.878], [9.637, 4.157, 6.626], [4.038, 8.484, 6.087], [7.383, 0.137, 8.502], [5.687, 0.768, 6.693], [4.741, 8.187, 10.799], [4.052, 4.482, 11.501], [9.93, 6.363, 10.741], [10.448, 8.305, 9.168], [4.796, 9.819, 10.496], [8.904, 6.162, 13.08], [1.365, 6.654, 7.816], [8.922, 6.267, 8.247], [8.027, 8.145, 10.008], [2.271, 7.751, 10.102], [2.509, 8.99, 6.193], [6.653, 7.216, 13.741], [2.26, 10.498, 5.668], [3.621, 0.02, 11.274], [4.19, 7.248, 8.464], [8.236, 1.189, 9.37], [9.948, 6.637, 5.9], [6.011, 10.142, 7.834], [7.526, 5.428, 6.206], [3.79, 7.199, 10.003], [5.747, 3.474, 6.608], [1.041, 0.456, 14.966], [4.978, 2.168, 7.148], [1.003, 6.427, 13.198], [0.132, 4.241, 12.039], [4.911, 2.234, 8.791], [9.001, 5.64, 6.755], [4.777, 0.546, 16.121], [5.216, 6.1, 6.568], [1.629, 1.094, 8.092], [1.212, 3.063, 11.723], [0.963, 3.523, 8.255], [5.791, 1.176, 14.958], [9.29, 7.235, 9.515], [0.885, 1.991, 14.548], [9.217, 3.216, 16.156], [8.177, 7.678, 13.542], [3.785, 5.684, 10.48], [4.441, 5.004, 12.964], [9.828, 2.486, 14.782], [6.573, 4.87, 8.661], [2.074, 9.091, 7.746], [8.43, 2.043, 16.926], [6.332, 10.03, 11.035], [1.223, 1.991, 12.937], [2.001, 2.968, 15.182], [7.836, 9.432, 11.022], [6.244, 4.941, 7.054], [4.938, 7.596, 7.096], [1.471, 7.997, 8.741], [6.199, 8.6, 7.368], [1.042, 6.544, 6.217], [1.518, 5.007, 5.933], [0.704, 3.779, 6.653], [7.808, 6.843, 19.25], [4.323, 2.976, 20.248], [6.101, 6.9, 22.628], [9.601, 4.377, 22.438], [6.027, 4.106, 20.264], [7.851, 5.785, 22.92], [7.847, 9.664, 24.374], [7.761, 3.039, 20.529], [6.101, 4.376, 22.436], [5.96, 7.952, 19.081], [2.601, 6.9, 22.63], [7.753, 5.556, 20.805], [4.35, 5.786, 22.92], [0.849, 0.538, 22.906], [7.854, 7.225, 24.44], [3.904, 8.577, 14.254], [9.6, 1.657, 22.62], [2.736, 5.302, 18.623], [7.906, 10.839, 20.726], [2.285, 10.712, 18.73], [6.219, 5.425, 18.497], [4.348, 9.665, 24.378], [4.351, 7.224, 24.443], [6.413, 10.718, 18.648], [6.098, 9.628, 22.425], [4.349, 4.411, 24.389], [9.601, 6.903, 22.618], [4.348, 1.969, 24.435], [9.601, 9.631, 22.423], [6.101, 8.375, 24.011], [2.63, 4.107, 20.319], [4.376, 10.405, 20.628], [2.601, 9.626, 22.424], [4.393, 6.67, 18.638], [9.6, 4.206, 20.36], [0.94, 2.984, 20.726], [0.746, 8.371, 20.389], [0.85, 5.785, 22.919], [9.601, 8.373, 24.005], [0.851, 4.412, 24.391], [0.85, 1.969, 24.437], [1.824, 5.923, 16.213], [2.601, 8.374, 24.011], [2.6, 1.652, 22.619], [9.372, 5.526, 18.84], [7.927, 1.663, 18.983], [9.601, 3.119, 24.018], [6.1, 3.118, 24.017], [7.893, 8.275, 20.669], [9.547, 9.407, 20.214], [7.849, 4.411, 24.393], [9.672, 2.783, 18.987], [2.599, 4.376, 22.435], [3.072, 7.945, 19.336], [4.167, 3.554, 16.934], [4.349, 0.536, 22.904], [0.846, 7.224, 24.44], [6.1, 1.652, 22.622], [6.069, 4.045, 16.739], [0.756, 1.57, 19.27], [7.85, 1.969, 24.439], [2.475, 9.532, 20.316], [0.77, 10.805, 20.832], [4.426, 5.55, 20.684], [0.878, 5.5, 20.714], [0.849, 9.664, 24.377], [2.154, 4.041, 16.876], [7.85, 0.539, 22.905], [8.821, 8.093, 14.958], [6.262, 2.739, 15.179], [6.248, 9.58, 20.272], [2.6, 3.118, 24.014], [6.66, 4.786, 13.675], [4.976, 1.159, 13.578], [10.114, 6.078, 15.402], [4.315, 7.275, 16.794], [4.3, 1.43, 18.269], [5.695, 8.706, 15.576], [9.262, 8.1, 18.518], [9.654, 10.782, 18.68], [0.05, 3.916, 16.771], [8.178, 4.439, 15.76], [8.382, 8.851, 12.444], [3.098, 10.56, 13.438], [9.264, 10.36, 15.919], [5.551, 5.447, 15.431], [2.17, 2.817, 18.506], [3.386, 6.432, 14.614], [7.018, 10.592, 15.017], [6.307, 2.869, 18.464], [0.864, 6.812, 18.816]]}, "notes_on_the_results": {"known_limit": "Where our DFT code holds a lanthanide's 4f shell in the core, it uses pslibrary's PAW files with an added f projector. That projector was set by agreement with VASP, so a repeat in VASP isn't wholly independent. "}, "run_times": ["melt and quench of 2 cells with the learned potential PET-MAD, 64 runs (163 atoms): 2,033 to 6,012 s each on 4 vCPUs (AMD EPYC, Intel Xeon).", "r²SCAN relaxation in our DFT code, 127 runs (163 atoms): 137 to 803 s each on 16 vCPUs (AMD EPYC, Intel Xeon).", "HSE06 single point in our DFT code, 4 runs (163 atoms): 498 to 912 s each on 16 vCPUs (AMD EPYC, Intel Xeon)."]}